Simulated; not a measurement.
{"formula": "Bi3InSn2Se8", "space_group": "C2/m", "property": "Seebeck coefficient against doping and temperature", "of": {"carriers": "electrons"}, "method": {"name": "Boltzmann equation at a constant relaxation time, on r²SCAN's bands with spin–orbit coupling and without rVV10", "program": "The DFT code and BoltzTraP2 26.3.1", "known_error": "In our tests on six undoped semimetals at 300 K, it had the wrong sign in four, and missed the measured coefficients by 9 to 177 μV/K. In later tests with the DFT code on ScAs and WSi₂, whose bands overlap by over 1 eV, it had the right signs, and missed their small coefficients by up to 7 μV/K. In our tests on 18 doped crystals with gaps under 1 eV in r²SCAN, it missed 76 measured coefficients by 24 μV/K in the median, and nine in ten by under 100. Our checks add no k-points between the lines that a note describes, so a value can occasionally be off by several times what they show, above all where many bands cross near an edge, as in a supercell."}, "notes": ["The undoped values hang on the gap, and the coefficient above all on the assumption that electrons and holes have the same relaxation time.", "Each mass is that of one parabolic band with as many electrons and the same conductivity or Seebeck coefficient. Those are of the electrons alone, and count the undoped crystal's own among them.", "While one sign of carrier conducts, the coefficient depends on how the relaxation time changes with energy, and not on its length. The second set of values has scattering in proportion to the density of states, which in doped crystals missed measurements by more, nearly always falling short, and sometimes had the wrong sign.", "Doping only moves the Fermi level in the static crystal's bands, which is crude at 10²¹ per cm³. Phonon drag and polarons are left out, and whether the crystal can be so doped or so heated isn't calculated.", "The remaining notes are on the crystal's structure and ground state.", "Without spin–orbit coupling, the gap in r²SCAN+rVV10 of a compound of Pb, Bi or Po can be far wider than the real one, as it is in PbTe and Bi₂Te₃.", "With spin–orbit coupling a gap in r²SCAN+rVV10 is usually too narrow, so it needn't be nearer the real one than the gap without."], "caution": "Some of these results are doubtful; see the notes after them.", "structure": {"cell": {"a": 13.636, "b": 4.123, "c": 15.429, "beta": 114.09}, "sites": [["Bi", "2a", 0, 0, 0], ["Bi", "4i", 0.3495, 0, 0.1396], ["In", "2d", 0, 0.5, 0.5], ["Sn", "4i", 0.2819, 0, 0.6428], ["Se", "4i", 0.0028, 0, 0.1918], ["Se", "4i", 0.1184, 0, 0.4648], ["Se", "4i", 0.3354, 0, 0.9365], ["Se", "4i", 0.3397, 0, 0.3209]], "relaxed_in": "r²SCAN+rVV10", "starting_structure": "a calculated one from the Open Quantum Materials Database"}, "values": {"net_doping_per_cm3": [1e+18, 1e+19, 1e+20, 1e+21], "seebeck_coefficient_microvolt_per_K": {"300 K": [-71, -102, -29, null], "600 K": [-57, -66, -58, null], "900 K": [-51, -56, -70, null]}, "seebeck_coefficient_with_scattering_by_density_of_states_microvolt_per_K": {"300 K": [-134, -111, -9, null], "600 K": [-103, -95, -26, null], "900 K": [-81, -78, -39, null]}, "seebeck_coefficient_by_axis_microvolt_per_K": {"best conducting": {"300 K": [-98, -114, -31, null], "600 K": [-70, -78, -62, null], "900 K": [-62, -66, -77, null]}, "second": {"300 K": [-100, -112, -25, null], "600 K": [-77, -82, -52, null], "900 K": [-67, -69, -68, null]}, "third": {"300 K": [240, 179, -10, null], "600 K": [225, 220, 29, null], "900 K": [228, 226, 141, null]}}, "conductivity_over_relaxation_time_1e18_per_ohm_m_s": {"300 K": [1.5, 2.0, 9.9, null], "600 K": [4.1, 4.4, 9.6, null], "900 K": [6.8, 7.0, 10, null]}, "conductivity_over_relaxation_time_by_axis_1e18_per_ohm_m_s": {"best conducting": {"300 K": [2.5, 3.6, 19, null], "600 K": [7.6, 8.2, 19, null], "900 K": [13, 13, 20, null]}, "second": {"300 K": [1.5, 2.2, 10, null], "600 K": [4.2, 4.5, 9.7, null], "900 K": [6.6, 6.8, 9.9, null]}, "third": {"300 K": [0.35, 0.23, 0.31, null], "600 K": [0.67, 0.58, 0.31, null], "900 K": [0.88, 0.82, 0.45, null]}}, "undoped_seebeck_coefficient_microvolt_per_K": {"300 K": -65, "600 K": -56, "900 K": -51}, "undoped_seebeck_coefficient_with_scattering_by_density_of_states_microvolt_per_K": {"300 K": -136, "600 K": -103, "900 K": -82}, "undoped_seebeck_coefficient_by_axis_microvolt_per_K": {"best conducting": {"300 K": -93, "600 K": -69, "900 K": -62}, "second": {"300 K": -95, "600 K": -77, "900 K": -66}, "third": {"300 K": 242, "600 K": 226, "900 K": 228}}, "undoped_conductivity_over_relaxation_time_1e18_per_ohm_m_s": {"300 K": 1.4, "600 K": 4.1, "900 K": 6.8}, "undoped_conductivity_over_relaxation_time_by_axis_1e18_per_ohm_m_s": {"best conducting": {"300 K": 2.4, "600 K": 7.5, "900 K": 13}, "second": {"300 K": 1.5, "600 K": 4.2, "900 K": 6.6}, "third": {"300 K": 0.37, "600 K": 0.68, "900 K": 0.89}}, "undoped_carriers_of_each_sign_per_cm3": {"300 K": 7.6e+18, "600 K": 2.8e+19, "900 K": 5.7e+19}, "fermi_level_above_the_conduction_band_bottom_eV": {"300 K": [0.02, 0.04, 0.23, null], "600 K": [0.07, 0.08, 0.22, null], "900 K": [0.12, 0.13, 0.23, null]}, "conductivity_mass_in_electron_masses": {"300 K": [0.19, 0.2, 0.28, null], "600 K": [0.23, 0.24, 0.3, null], "900 K": [0.28, 0.29, 0.33, null]}, "seebeck_mass_in_electron_masses": {"300 K": [0.32, 0.31, 0.21, null], "600 K": [0.26, 0.25, 0.22, null], "900 K": [0.24, 0.24, 0.24, null]}, "highest_power_factor_over_relaxation_time_1e10_W_per_m_K2_s": {"300 K": 2.6, "600 K": 3.7, "900 K": 5.6}, "doping_at_that_power_factor_per_cm3": {"300 K": 2e+19, "600 K": 6e+19, "900 K": 4e+20}, "seebeck_coefficient_at_that_power_factor_microvolt_per_K": {"300 K": -93, "600 K": -72, "900 K": -52}, "with_a_coefficient_of_at_least_100_microvolt_per_K": {"highest_power_factor_over_relaxation_time_1e10_W_per_m_K2_s": {"300 K": 2.5}, "doping_at_that_power_factor_per_cm3": {"300 K": 2e+19}, "seebeck_coefficient_at_that_power_factor_microvolt_per_K": {"300 K": -100}}, "gap_of_these_bands_eV": 0.01}, "ground_state": {"method": "r²SCAN+rVV10", "program": "dft", "energy_above_hull_meV_per_atom": 8, "magnetic_order": "none"}, "notes_on_the_results": {"notes": ["The undoped crystal's own electrons and holes change the coefficient by 10 μV/K or more up to 10¹⁹ per cm³ at 300 K, up to 10¹⁹ at 600 K and up to 10²⁰ at 900 K, and the second set's often at heavier doping and lower temperature too. Those values hang on the gap, and on giving electrons and holes the same relaxation time. r²SCAN usually makes a gap too narrow. HSE06 gives these bands a gap of 0.08 eV.", "The bands have a gap of 0.01 eV, against a gap of 0.49 eV without spin–orbit coupling. A narrow gap or an overlap can change much with the method, and these results with it.", "The sums count the calculated bands' states within 1.2 eV of the band edges, with BoltzTraP2's limit on the Fermi function's argument (fd._FD_XMAX) set to 60. For the second set, our script finds the mean squared velocity at each energy in bins of 0.005 meV, on up to eight randomly shifted k-meshes.", "BoltzTraP2 interpolated the bands from 422 k-points that symmetry leaves distinct, and misses further points near the edges by about 3 meV. The crystal's lattice planes lie up to 14.1 Å apart, so each k-point near a band edge was put on a line of 12 across the zone, at right angles to those planes. As a check, the sums were repeated with lines of half as many, and with a Fourier series that is smoother from one line to the next, and on a coarser mesh of the interpolated bands, each time with other random shifts. That changes the given tables of Seebeck coefficients and conductivities by 1% or less, with a coefficient's size taken as at least 86 μV/K and at most 500.", "A null Seebeck coefficient at one doping is where the Fermi level would lie over 0.5 eV beyond the gap, which wasn't calculated.", "The values without an axis are for grains of all orientations side by side. In so low a symmetry the axes are the conductivity's principal ones, which are found anew at each doping and temperature. It can conduct under 5% as well along the third as it does at best, so the coefficient there is of little use, and a few carriers of the other sign can set it.", "The highest power factor is sought among the dopings of 10¹⁷ to 10²¹ per cm³ that give the coefficient the carriers' own sign, and leave the Fermi level within 0.5 eV of the gap. At 900 K it is still rising at one of those limits. At 300, 600 and 900 K its coefficient is under 100 μV/K in size, so the carriers' own conduction of heat would leave a poor thermoelectric."]}, "run_times": {"this_property": ["r²SCAN single point (14 atoms, 36 k-points): 12 s on 4 vCPUs (AMD EPYC).", "r²SCAN single point (14 atoms, 135 k-points): 10 s on 16 vCPUs (Intel Xeon).", "r²SCAN single point with band energies, 3 runs (14 atoms, 80 k-points): from 26 s (bands at 10 k-points) to 75 s (bands at 98 k-points) on 4 vCPUs (Intel Xeon), summing to 2.2 min.", "r²SCAN single point with band energies, 2 runs (14 atoms, 80 k-points): 10 s (bands at 20 k-points) and 15 s (bands at 10 k-points) on 16 vCPUs (AMD EPYC).", "r²SCAN+SOC single point with band energies, 4 runs (14 atoms, 64 k-points): from 39 s (bands at 33 k-points) to 75 s (bands at 103 k-points) on 16 vCPUs (AMD EPYC), summing to 3.5 min.", "r²SCAN+SOC single point with band energies, 2 runs (14 atoms, 64 k-points, bands at 115 k-points): 2.9 to 3.0 min each on 16 vCPUs (Intel Xeon).", "BoltzTraP2, band interpolation and Boltzmann transport, 4 runs (14 atoms, 8 bands): from 30 s to 52 s (both of those: 422 irreducible k-points) on 4 vCPUs (Intel Xeon), summing to 2.9 min.", "Together these used 3.0 vCPU-hours."]}}